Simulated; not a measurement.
{"formula": "Ca2NiIrZn", "space_group": "Imm2", "property": "optical response and colour of a metal", "method": {"name": "r²SCAN", "program": "dft", "known_error": "In our tests on 21 metals, its reflectance near 633 nm missed the measured one by 4 percentage points in the median, but by 19 to 28 in copper, TiN and AuAl₂, and in an earlier test by 38 in VN."}, "notes": ["The spectrum is that of independent particles, without local fields or spin–orbit coupling. The free electrons' damping isn't calculated, but taken as 0.1 eV. The transitions between bands are smeared by 0.1 eV, and their lifetimes, which would smooth peaks and dips, are left out.", "A reflectance is a flat surface's at normal incidence, and the colour is that of its mirror reflection in daylight. They and ε are means over polarisations. The film is free-standing and has that mean ε, and the sunlight is AM1.5G. The sphere is far smaller than the wavelength, and a value for a range is a mean over photon energy. The dip is the lowest clear local minimum from 390 to 750 nm, and its place is only rough.", "The lowest plasmon is taken as the first energy at which ε₁ rises through zero with an ε₂ under 2, or under 5 if that zero is sharp. The strongest peak of energy loss can lie far higher. Over 8 eV ε₁ often grazes zero, so the plasmon can be many eV wide, and another zero could have counted. Its energy hasn't been tested against measurement."], "structure": {"cell": {"a": 4.161, "b": 8.76, "c": 5.346}, "sites": [["Ca", "4d", 0, 0.2997, 0], ["Ni", "2a", 0, 0, 0.2635], ["Ir", "2a", 0, 0, 0.7241], ["Zn", "2b", 0, 0.5, 0.4985]], "relaxed_in": "r²SCAN", "starting_structure": "a calculated one from the Open Quantum Materials Database"}, "values": {"unscreened_plasma_energy_of_free_electrons_eV": 3.93, "least_unscreened_plasma_energy_over_polarisations_eV": 3.2, "polarisation_of_plasmon_and_onset": "along c", "interband_onset_eV": null, "reflectance_percent": {"450 nm": 45, "550 nm": 46, "633 nm": 50, "650 nm": 51}, "permittivity_at_633_nm": {"ε1": -1.9, "ε2": 13}, "dip_in_reflectance": {"wavelength_nm": 430, "reflectance_percent": 45}, "interband_ε2": {"0.5 eV": 46, "0.75 eV": 27, "1 eV": 18, "1.25 eV": 25, "1.5 eV": 22, "2 eV": 13, "3 eV": 12, "5 eV": 4.1}, "plasmonic_quality_−ε1/ε2_at_633_nm": 0.15, "colour_CIELAB": {"L*": 74, "a*": 2, "b*": 1, "C*": 2}, "sunlight_absorbed_by_an_opaque_piece_percent": 47, "daylight_through_a_10_nm_film_percent": 34, "absorption_of_a_small_sphere_in_water_um2_per_um3": {"400 to 700 nm": 17, "700 to 1350 nm": 6.3}, "mean_interband_ε2_from_800_to_2500_nm": 26}, "ground_state": {"method": "r²SCAN", "program": "dft", "energy_above_hull_meV_per_atom": 1, "magnetic_order": "none"}, "notes_on_the_results": {"notes": ["The free electrons' plasma energy is 3.93 eV (4.0 along a, 3.2 along b and 4.4 along c). The plasmon is given for light polarised along c, where the crystal conducts best. That polarisation's ε₁ first rises through zero at 7.13 eV, but with an ε₂ of 2.0 that is too damped to count as a plasmon. With such a loss a zero counts only if its width is under a fifth of its energy, and this one's width is 2.31 eV. The lowest zero that is sharp, or has little loss, is the plasmon at 11.74 eV.", "Up to 8 eV, the mean ε₂ of the transitions between bands has local peaks of 48 at 0.4 eV, 26 at 1.3 eV and 3.3 at 7.5 eV. For light polarised along c, the ε₂ of the transitions between bands is already over 1 at 0.3 eV, the lowest energy that is looked at, so no onset is given. A clear window, in which it stays under 1 just above the plasmon, is looked for only where the plasmon lies under 5 eV.", "At 633 nm, by axis, ε is −8.0 + 16i along a, 5.5 + 9.7i along b and −3.3 + 14i along c. Depending on the polarisation, it reflects 62% along a, 36% along b and 53% along c, a contrast of 26 points.", "The absorption of a small sphere of it in water has no strong, clear peak between 0.5 and 5 eV, but rises to 121 μm² per μm³ by 5 eV. The sphere's plasmon needs ε₁ near −3.5 and a small ε₂.", "From 0.91 eV to 4.09 eV, ε₁ is negative for one polarisation and positive for another, and that is the widest of several such stretches. But to count as hyperbolic it has to be larger in size than ε₂ in both, and no such range is 0.05 eV wide. Within that stretch it comes nearest at 1.80 eV, where ε is −11 + 20i along a, 5.6 + 9.4i along b and −4.6 + 16i along c."]}, "run_times": {"this_property": ["r²SCAN single point with independent-particle optics (5 atoms, 768 k-points, 49 empty bands): 21 min on 4 vCPUs (AMD EPYC)."]}}